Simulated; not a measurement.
{"formula": "RbLaW2O8", "space_group": "C2/m", "property": "point defect", "of": {"defect": "interstitial O"}, "method": {"name": "HSE06 supercell at one k-point, with the atoms held where r²SCAN left them after a search in PBEsol, and corrected for its size", "program": "VASP 6.6.1, with our DFT code for the band gap and the permittivities, and pydefect 0.10.1 for the correction"}, "notes": ["Charges from +2 to −2 were calculated, in a supercell of 96 atoms whose images lie 10.9 Å apart. There, at one mean-value k-point, away from Γ, VASP relaxed 17 defect structures with PBEsol, and then, with r²SCAN, the best at each charge that the defect held. A relaxation stops, often at its first step in the second functional, once it is predicted to gain under 4 meV more in the first or 8 meV in the second, and that gain is counted. One that runs out of steps may have up to 50 meV left. The size correction (after Kumagai and Oba) uses a static permittivity of 12.3 to 14.2 by axis.", "Each charge's spin was chosen at a k-point that splits degenerate levels, and in PBEsol unless another came close there, so a higher one may be the true one. Only its likeliest places were calculated, so a lower one may have been missed. Only the nearest neighbours are listed, so longer bonds may be left out.", "The remaining notes are on the crystal's structure and ground state.", "In a wide-gap oxide of Ti, V, Nb, Ta, Mo or W, the gap in r²SCAN is typically 0 to 15% below the measured edge of absorption, by our tests."], "caution": "Some of these results are doubtful; see the notes after them.", "structure": {"cell": {"a": 10.39, "b": 10.941, "c": 7.682, "beta": 126.03}, "sites": [["Rb", "4i", 0.1853, 0, 0.5322], ["La", "4g", 0, 0.1973, 0], ["W", "4h", 0, 0.3369, 0.5], ["W", "4i", 0.3024, 0, 0.0672], ["O", "4i", 0.0836, 0, 0.9084], ["O", "4i", 0.4859, 0, 0.6547], ["O", "8j", 0.0438, 0.2389, 0.3571], ["O", "8j", 0.1667, 0.3745, 0.0519], ["O", "8j", 0.2154, 0.3743, 0.7307]], "relaxed_in": "r²SCAN", "starting_structure": "a measured one from the Crystallography Open Database"}, "values": {"host_band_gap_eV": 5.2, "stable_charges": [2, 1, 0, -2], "transition_levels": [{"charges": "+2/+1", "above_valence_band_eV": 0.52, "below_conduction_band_eV": 4.67}, {"charges": "+1/0", "above_valence_band_eV": 1.3, "below_conduction_band_eV": 3.9}, {"charges": "0/-2", "above_valence_band_eV": 3.07, "below_conduction_band_eV": 2.13}]}, "ground_state": {"method": "r²SCAN", "program": "our DFT code", "energy_above_hull_meV_per_atom": 0, "magnetic_order": "none"}, "notes_on_the_results": {"notes": ["VASP then ran HSE06 on five of the defect's structures and on the perfect cell, with the atoms held. Those are the states that were stable in r²SCAN or might become so, and the hybrid hasn't tested any other charge. The valence-band top is the perfect cell's highest level, moved by r²SCAN's step from its k-point to the true top, and the gap of 5.2 eV is HSE06's by our DFT code. These values leave out spin–orbit coupling, which narrows the ground state's gap by 0.08 eV.", "As the Fermi level rises through the gap, the defect's charge goes from +2 to +1, then 0, then −2. (+2/+1) lies 0.52 eV above the valence-band top and 4.67 eV below the conduction-band bottom. (+1/0) lies 1.30 eV above the valence-band top and 3.90 eV below the conduction-band bottom. (0/−2) lies 3.07 eV above the valence-band top and 2.13 eV below the conduction-band bottom. It takes more than one electron at once (negative U), and there the charge −1 lies 0.25 eV higher.", "Counting from the valence-band top, the study from r²SCAN's energies, in the same gap, has (+2/+1) at 0.43 eV; (+1/0) at 1.30 eV; (0/−2) at 2.95 eV.", "At a charge of −2, it has 2 W at 2.07 Å, 4 O at 2.28 to 2.48 Å and 1 La at 2.30 Å, and one O atom has moved 1.3 Å away from it. At a charge of 0, it has 1 O at 1.48 Å. At a charge of +1, with one unpaired electron and 91% of the atoms' spin on two O, it has 1 O at 1.35 Å. At a charge of +2, it has 2 O at 1.47 Å.", "At a charge of +1, HSE06 leaves a force of 1.6 eV/Å, net of any in the perfect cell, on an atom, so that state might gain up to some tenths of an eV by relaxing.", "In the study in r²SCAN, the last hole at a charge of +2 is bound hardly more deeply, if at all, than one that traps itself in the perfect crystal, which gains 0.74 eV with its self-interaction avoided. So it may belong or pass to the host, and that charge may not be stable. In such a compound of W, HSE06's gap may be too wide as well as too narrow, and the levels' depths err with it.", "Another form of this crystal is 2 meV per atom lower, so this one may be unstable to a distortion that this supercell can't hold."], "on_the_method": {"known_error": "This sort of defect wasn't checked systematically, but donors' levels deeper than 0.1 eV were 0.3 eV from measured ones on average, and anion vacancies' 0.5 eV."}}, "run_times": {"this_property": ["Our DFT code, r²SCAN single point (24 atoms, 3×3×3 k-mesh): 12 s on 4 vCPUs (Intel Xeon 6975P-C).", "Our DFT code, HSE06 single point with band energies (24 atoms, 16 k-points, bands at 4 k-points): 57 s on 16 vCPUs (AMD EPYC).", "Our DFT code, r²SCAN single point with band energies (24 atoms, 60 k-points, bands at 4 k-points): 9 s on 16 vCPUs (Intel Xeon).", "Our DFT code, r²SCAN DFPT Γ-point phonons, permittivity and Born charges with their ground state (24 atoms, 3×3×3 k-mesh, further k-points of its own for the field's response): 6 s on one H100 GPU.", "pydefect, finite-size charge corrections, 20 runs: 2 to 3 s each on 4 vCPUs, summing to 48 s.", "Its runs, timed or not, include those on the perfect crystal, and the semilocal search for the defect's structures."]}}